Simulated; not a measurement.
{"series": "XPS shifts: single H atoms in oxygen vacancies in amorphous In–Zn oxides", "what_changes": "Zn's share of the cations, and the rate of cooling where the members' names differ in it", "about": "These values are gathered from the members' own records, and the series may have further members that aren't given here. A pair of members is compared in the methods that have both. The methods disagree on it if two put it in opposite orders, each by more than any stated margin, and it's otherwise too close to tell if one is within that margin. Signs are counted likewise. A percentage is null where the mean size is within the margin. Agreement between methods doesn't show that they're right.", "quantities": [{"quantity": "the mean over a film of the In 3d shift of a metal with a share of the trapped electrons at charge −1 (with two electrons trapped on metals), with the hole, in eV", "methods_and_checks": ["Plane-wave PAW DFT in VASP 6.6.1, with the potentials In_d, Ga_d_GW, Zn, O and H, at 450 eV, in a periodic amorphous cell of about 72 metal atoms, made self-consistent at the one k-point (¼, ¼, ¼). Each run begins with a rough one in PBEsol, which in a charged cell gives a BRMIX warning, as it starts from neutral atoms. Every run is a single point at a structure that r²SCAN relaxed in our DFT code, in a cell that a learned potential had quenched. A defect's structure is a minimum from a search about one site. It needn't be the lowest there, nor its charge the stable one. The cell has one defect for about 100 O, and a uniform background cancels any charge. Its O are matched to the perfect film's by the least movement, which also names any vacant site, and a distance from the defect is from the nearest of that site and its H. r²SCAN and LAK are meta-GGAs, and HSE06 is a screened hybrid. A shift is a core electron's binding energy, as XPS sees it, less its element's mean in the perfect cell. An initial-state shift has no hole, and is that of the depth of r²SCAN's 1s level, for the metals too. A shift with the hole comes from the cost in total energy of taking an electron from one atom's O 1s, In 3d, Ga 2p or Zn 2p shell and out of the cell, while the valence electrons relax, without spin, and the atoms and the other core electrons are held. That cost less the 1s level's depth is set against its mean over eight O, or two atoms of that metal, drawn at random from the perfect cell, and the difference is added to the initial-state shift. A defect's cell is aligned with the perfect one on the levels of the half of the atoms that lie furthest from the defect. The atoms described are any hydroxyl's O, the nearest metal to any H on metal and, where electrons are trapped, the nearby metal or pair of metals whose spheres gain most s electrons in r²SCAN. Beside an H, those must also match the metals that hold the electrons in our DFT code. If that leaves no O or no metal, the most changed one is added, which is that within 4 Å whose 1s level the defect moves most, up or down. In, Ga and Zn count as bonded to O within 2.65, 2.35 and 2.5 Å, and to H within 2.45, 2.2 and 2.25, and H to O within 1.3. An initial-state shift can have the wrong sign beside a defect: in our first 450 or so defects, r²SCAN's hole added 0.4 to 1.0 eV at a hydroxyl, and took 0.3 to 1.0 eV from a metal with trapped electrons, 0.2 ± 0.1 from a hydride's metal and 0.1 ± 0.2 from an O beside a vacancy. Beside a charged defect that was alone, with no free carriers, the shifts would be roughly 0.2 eV higher for each positive charge and lower for each negative one, which can be 100% of them, and that isn't added. The few drawn atoms leave the zero of the shifts with a hole unsure by about 0.04 eV, or 8% of a shift of 0.5 eV. In five defects' cells, a cutoff of 600 eV or four k-points moved r²SCAN's shifts by at most 0.01 eV, or 2% of their mean size. Between gases, such shifts were within about 5% of those of PySCF with all electrons, though each metal had only two or three gases. No larger cell was tried, and no second code has repeated a film. Against hydroxyls' measured O 1s shifts in eight crystalline hydroxides and oxyhydroxides, r²SCAN's were 14% (0.16 eV) off on average, mostly too small, which passes our bar of 25%. LAK's and HSE06's were 12% off. In amorphous InGaZnO₄, ZnGa₂O₄ and ZnAl₂O₄, seven separations of O 1s from a metal's line, less the same in that metal's own oxide, were 92% (0.23 eV) off in r²SCAN, which misses that bar, though the sources themselves scatter by 0.1 to 0.3 eV. The shifts of metal–metal bonds in GaSe and InSe had the right sign and were 33% too small, but are too few for a test. No shift at a vacancy or a hydride was checked. Sites with no such form, which can be most of them, give no value. Two sites that lead to one form count once, and a quantity is over those that have it in all its methods. The methods share their atoms, so they can agree on a difference that is only the sample's scatter."], "members": [{"member": "In:Ga:Zn = 1:0:0, cooled at 30 K/ps", "note": "Over 17 values, with a standard error of about 0.06. In 15, the form is shallow in r²SCAN, and may ionise in a larger cell. In 17, the form is of a sort that in HSE06 is almost never as stable as charge +1, except in Ga-rich films with no In. In 2, the form relaxes to another structure in HSE06. In 6, the form lies over another that a wider search found at its site. In 3, the form leaves a lasting rearrangement of the film.", "r²SCAN": -0.31, "LAK": -0.34, "HSE06": -0.36}, {"member": "In:Ga:Zn = 5:0:1, cooled at 30 K/ps", "note": "Over 21 values, with a standard error of about 0.05. In 15, the form is shallow in r²SCAN, and may ionise in a larger cell. In 4, the form lies over another that a wider search found at its site. In 21, the form is of a sort that in HSE06 is almost never as stable as charge +1, except in Ga-rich films with no In. In 6, the form relaxes to another structure in HSE06.", "r²SCAN": -0.3, "LAK": -0.33, "HSE06": -0.34}, {"member": "In:Ga:Zn = 2:0:1, cooled at 30 K/ps", "note": "Over 32 values, with a standard error of about 0.03. In 28, the form is shallow in r²SCAN, and may ionise in a larger cell. In 8, the form leaves a lasting rearrangement of the film. In 32, the form is of a sort that in HSE06 is almost never as stable as charge +1, except in Ga-rich films with no In. In 8, the form relaxes to another structure in HSE06. In 14, the form lies over another that a wider search found at its site.", "r²SCAN": -0.31, "LAK": -0.34, "HSE06": -0.35}, {"member": "In:Ga:Zn = 1:0:1, cooled at 10 K/ps", "note": "Over 20 values, with a standard error of about 0.06. In 19, the form is shallow in r²SCAN, and may ionise in a larger cell. In 20, the form is of a sort that in HSE06 is almost never as stable as charge +1, except in Ga-rich films with no In. In 3, the form relaxes to another structure in HSE06. In 8, the form lies over another that a wider search found at its site.", "r²SCAN": -0.43, "LAK": -0.46, "HSE06": -0.51}, {"member": "In:Ga:Zn = 1:0:2, cooled at 10 K/ps", "note": "Over 21 values, with a standard error of about 0.05. In 20, the form is shallow in r²SCAN, and may ionise in a larger cell. In 21, the form is of a sort that in HSE06 is almost never as stable as charge +1, except in Ga-rich films with no In. In 8, the form lies over another that a wider search found at its site. In 4, the form leaves a lasting rearrangement of the film.", "r²SCAN": -0.45, "LAK": -0.48, "HSE06": -0.53}, {"member": "In:Ga:Zn = 1:0:3, cooled at 30 K/ps", "note": "Over 21 values, with a standard error of about 0.05. In 21, the form is shallow in r²SCAN, and may ionise in a larger cell. In 14, the form lies over another that a wider search found at its site. In 21, the form is of a sort that in HSE06 is almost never as stable as charge +1, except in Ga-rich films with no In. In 1, the form relaxes to another structure in HSE06. In 2, the form leaves a lasting rearrangement of the film.", "LAK": -0.44, "HSE06": -0.49}, {"member": "In:Ga:Zn = 1:0:5, cooled at 30 K/ps", "note": "Over 10 values, with a standard error of about 0.04. In 9, the form is shallow in r²SCAN, and may ionise in a larger cell. In 10, the form is of a sort that in HSE06 is almost never as stable as charge +1, except in Ga-rich films with no In. In 2, the form leaves a lasting rearrangement of the film. In 2, the form lies over another that a wider search found at its site.", "r²SCAN": -0.52, "LAK": -0.55, "HSE06": -0.59}]}, {"quantity": "the mean over a film of the In 3d shift of the nearest metal to an H on metal at charge +1, with the hole, in eV", "methods_and_checks": ["Plane-wave PAW DFT in VASP 6.6.1, with the potentials In_d, Ga_d_GW, Zn, O and H, at 450 eV, in a periodic amorphous cell of about 72 metal atoms, made self-consistent at the one k-point (¼, ¼, ¼). Each run begins with a rough one in PBEsol, which in a charged cell gives a BRMIX warning, as it starts from neutral atoms. Every run is a single point at a structure that r²SCAN relaxed in our DFT code, in a cell that a learned potential had quenched. A defect's structure is a minimum from a search about one site. It needn't be the lowest there, nor its charge the stable one. The cell has one defect for about 100 O, and a uniform background cancels any charge. Its O are matched to the perfect film's by the least movement, which also names any vacant site, and a distance from the defect is from the nearest of that site and its H. r²SCAN and LAK are meta-GGAs, and HSE06 is a screened hybrid. A shift is a core electron's binding energy, as XPS sees it, less its element's mean in the perfect cell. An initial-state shift has no hole, and is that of the depth of r²SCAN's 1s level, for the metals too. A shift with the hole comes from the cost in total energy of taking an electron from one atom's O 1s, In 3d, Ga 2p or Zn 2p shell and out of the cell, while the valence electrons relax, without spin, and the atoms and the other core electrons are held. That cost less the 1s level's depth is set against its mean over eight O, or two atoms of that metal, drawn at random from the perfect cell, and the difference is added to the initial-state shift. A defect's cell is aligned with the perfect one on the levels of the half of the atoms that lie furthest from the defect. The atoms described are any hydroxyl's O, the nearest metal to any H on metal and, where electrons are trapped, the nearby metal or pair of metals whose spheres gain most s electrons in r²SCAN. Beside an H, those must also match the metals that hold the electrons in our DFT code. If that leaves no O or no metal, the most changed one is added, which is that within 4 Å whose 1s level the defect moves most, up or down. In, Ga and Zn count as bonded to O within 2.65, 2.35 and 2.5 Å, and to H within 2.45, 2.2 and 2.25, and H to O within 1.3. An initial-state shift can have the wrong sign beside a defect: in our first 450 or so defects, r²SCAN's hole added 0.4 to 1.0 eV at a hydroxyl, and took 0.3 to 1.0 eV from a metal with trapped electrons, 0.2 ± 0.1 from a hydride's metal and 0.1 ± 0.2 from an O beside a vacancy. Beside a charged defect that was alone, with no free carriers, the shifts would be roughly 0.2 eV higher for each positive charge and lower for each negative one, which can be 100% of them, and that isn't added. The few drawn atoms leave the zero of the shifts with a hole unsure by about 0.04 eV, or 8% of a shift of 0.5 eV. In five defects' cells, a cutoff of 600 eV or four k-points moved r²SCAN's shifts by at most 0.01 eV, or 2% of their mean size. Between gases, such shifts were within about 5% of those of PySCF with all electrons, though each metal had only two or three gases. No larger cell was tried, and no second code has repeated a film. Against hydroxyls' measured O 1s shifts in eight crystalline hydroxides and oxyhydroxides, r²SCAN's were 14% (0.16 eV) off on average, mostly too small, which passes our bar of 25%. LAK's and HSE06's were 12% off. In amorphous InGaZnO₄, ZnGa₂O₄ and ZnAl₂O₄, seven separations of O 1s from a metal's line, less the same in that metal's own oxide, were 92% (0.23 eV) off in r²SCAN, which misses that bar, though the sources themselves scatter by 0.1 to 0.3 eV. The shifts of metal–metal bonds in GaSe and InSe had the right sign and were 33% too small, but are too few for a test. No shift at a vacancy or a hydride was checked. Sites with no such form, which can be most of them, give no value. Two sites that lead to one form count once, and a quantity is over those that have it in all its methods. The methods share their atoms, so they can agree on a difference that is only the sample's scatter."], "members": [{"member": "In:Ga:Zn = 1:0:0, cooled at 30 K/ps", "note": "Over 21 values, with a standard error of about 0.05. In 4, the form leaves a lasting rearrangement of the film. In 1, the form lies over another that a wider search found at its site."}, {"member": "In:Ga:Zn = 5:0:1, cooled at 30 K/ps", "note": "Over 14 values, with a standard error of about 0.06. In 1, the form leaves a lasting rearrangement of the film. In 1, the form lies over another that a wider search found at its site.", "HSE06": 0.26}, {"member": "In:Ga:Zn = 2:0:1, cooled at 30 K/ps", "note": "Over 17 values, with a standard error of about 0.06. In 6, the form leaves a lasting rearrangement of the film. In 3, the form relaxes to another structure in HSE06. In 1, the form lies over another that a wider search found at its site.", "r²SCAN": 0.08, "LAK": 0.06, "HSE06": 0.08}, {"member": "In:Ga:Zn = 1:0:1, cooled at 10 K/ps", "note": "Over 7 values, with a standard error of about 0.11. In 2, the form leaves a lasting rearrangement of the film. In 1, the form lies over another that a wider search found at its site.", "r²SCAN": 0.13, "LAK": 0.13, "HSE06": 0.12}]}, {"quantity": "the mean over a film of the In 3d shift of the nearest metal to an H on metal at charge −1 (with two electrons trapped on metals), with the hole, in eV", "methods_and_checks": ["Plane-wave PAW DFT in VASP 6.6.1, with the potentials In_d, Ga_d_GW, Zn, O and H, at 450 eV, in a periodic amorphous cell of about 72 metal atoms, made self-consistent at the one k-point (¼, ¼, ¼). Each run begins with a rough one in PBEsol, which in a charged cell gives a BRMIX warning, as it starts from neutral atoms. Every run is a single point at a structure that r²SCAN relaxed in our DFT code, in a cell that a learned potential had quenched. A defect's structure is a minimum from a search about one site. It needn't be the lowest there, nor its charge the stable one. The cell has one defect for about 100 O, and a uniform background cancels any charge. Its O are matched to the perfect film's by the least movement, which also names any vacant site, and a distance from the defect is from the nearest of that site and its H. r²SCAN and LAK are meta-GGAs, and HSE06 is a screened hybrid. A shift is a core electron's binding energy, as XPS sees it, less its element's mean in the perfect cell. An initial-state shift has no hole, and is that of the depth of r²SCAN's 1s level, for the metals too. A shift with the hole comes from the cost in total energy of taking an electron from one atom's O 1s, In 3d, Ga 2p or Zn 2p shell and out of the cell, while the valence electrons relax, without spin, and the atoms and the other core electrons are held. That cost less the 1s level's depth is set against its mean over eight O, or two atoms of that metal, drawn at random from the perfect cell, and the difference is added to the initial-state shift. A defect's cell is aligned with the perfect one on the levels of the half of the atoms that lie furthest from the defect. The atoms described are any hydroxyl's O, the nearest metal to any H on metal and, where electrons are trapped, the nearby metal or pair of metals whose spheres gain most s electrons in r²SCAN. Beside an H, those must also match the metals that hold the electrons in our DFT code. If that leaves no O or no metal, the most changed one is added, which is that within 4 Å whose 1s level the defect moves most, up or down. In, Ga and Zn count as bonded to O within 2.65, 2.35 and 2.5 Å, and to H within 2.45, 2.2 and 2.25, and H to O within 1.3. An initial-state shift can have the wrong sign beside a defect: in our first 450 or so defects, r²SCAN's hole added 0.4 to 1.0 eV at a hydroxyl, and took 0.3 to 1.0 eV from a metal with trapped electrons, 0.2 ± 0.1 from a hydride's metal and 0.1 ± 0.2 from an O beside a vacancy. Beside a charged defect that was alone, with no free carriers, the shifts would be roughly 0.2 eV higher for each positive charge and lower for each negative one, which can be 100% of them, and that isn't added. The few drawn atoms leave the zero of the shifts with a hole unsure by about 0.04 eV, or 8% of a shift of 0.5 eV. In five defects' cells, a cutoff of 600 eV or four k-points moved r²SCAN's shifts by at most 0.01 eV, or 2% of their mean size. Between gases, such shifts were within about 5% of those of PySCF with all electrons, though each metal had only two or three gases. No larger cell was tried, and no second code has repeated a film. Against hydroxyls' measured O 1s shifts in eight crystalline hydroxides and oxyhydroxides, r²SCAN's were 14% (0.16 eV) off on average, mostly too small, which passes our bar of 25%. LAK's and HSE06's were 12% off. In amorphous InGaZnO₄, ZnGa₂O₄ and ZnAl₂O₄, seven separations of O 1s from a metal's line, less the same in that metal's own oxide, were 92% (0.23 eV) off in r²SCAN, which misses that bar, though the sources themselves scatter by 0.1 to 0.3 eV. The shifts of metal–metal bonds in GaSe and InSe had the right sign and were 33% too small, but are too few for a test. No shift at a vacancy or a hydride was checked. Sites with no such form, which can be most of them, give no value. Two sites that lead to one form count once, and a quantity is over those that have it in all its methods. The methods share their atoms, so they can agree on a difference that is only the sample's scatter."], "members": [{"member": "In:Ga:Zn = 1:0:0, cooled at 30 K/ps", "note": "Over 9 values, with a standard error of about 0.07. In 8, the form is shallow in r²SCAN, and may ionise in a larger cell. In 9, the form is of a sort that in HSE06 is almost never as stable as charge +1, except in Ga-rich films with no In. In 1, the form relaxes to another structure in HSE06. In 3, the form lies over another that a wider search found at its site. In 2, the form leaves a lasting rearrangement of the film.", "r²SCAN": -0.07, "LAK": -0.09, "HSE06": -0.1}, {"member": "In:Ga:Zn = 5:0:1, cooled at 30 K/ps", "note": "Over 11 values, with a standard error of about 0.09. In 8, the form is shallow in r²SCAN, and may ionise in a larger cell. In 2, the form lies over another that a wider search found at its site. In 11, the form is of a sort that in HSE06 is almost never as stable as charge +1, except in Ga-rich films with no In. In 3, the form relaxes to another structure in HSE06.", "r²SCAN": -0.05, "LAK": -0.06, "HSE06": -0.07}, {"member": "In:Ga:Zn = 2:0:1, cooled at 30 K/ps", "note": "Over 12 values, with a standard error of about 0.06. In 12, the form is shallow in r²SCAN, and may ionise in a larger cell. In 3, the form leaves a lasting rearrangement of the film. In 12, the form is of a sort that in HSE06 is almost never as stable as charge +1, except in Ga-rich films with no In. In 3, the form relaxes to another structure in HSE06. In 5, the form lies over another that a wider search found at its site.", "r²SCAN": 0.02, "LAK": 0.0, "HSE06": 0.01}, {"member": "In:Ga:Zn = 1:0:1, cooled at 10 K/ps", "note": "Over 5 values, with a standard error of about 0.14. In 5, the form is shallow in r²SCAN, and may ionise in a larger cell. In 5, the form is of a sort that in HSE06 is almost never as stable as charge +1, except in Ga-rich films with no In. In 1, the form relaxes to another structure in HSE06. In 2, the form lies over another that a wider search found at its site.", "r²SCAN": 0.01, "LAK": 0.01, "HSE06": -0.01}], "agreement": {"margin": 0.19, "all methods": {"on_each_member's_sign": {"agree": 0, "disagree": 0, "too_close_to_tell": 4}, "on_each_pair's_order": {"agree": 0, "disagree": 0, "too_close_to_tell": 6}}, "LAK against r²SCAN": {"on_each_member's_sign": {"agree": 0, "disagree": 0, "too_close_to_tell": 4}, "on_each_pair's_order": {"agree": 0, "disagree": 0, "too_close_to_tell": 6}, "mean_difference": -0.0125, "mean_absolute_difference_as_percent_of_the_mean_size": null, "mean_absolute_difference_in_changes_between_members_as_percent_of_their_mean_size": null}, "HSE06 against r²SCAN": {"on_each_member's_sign": {"agree": 0, "disagree": 0, "too_close_to_tell": 4}, "on_each_pair's_order": {"agree": 0, "disagree": 0, "too_close_to_tell": 6}, "mean_difference": -0.02, "mean_absolute_difference_as_percent_of_the_mean_size": null, "mean_absolute_difference_in_changes_between_members_as_percent_of_their_mean_size": null}}}, {"quantity": "the mean over a film of the O 1s shift of the most changed O within 4 Å at charge +1, with the hole, in eV", "methods_and_checks": ["Plane-wave PAW DFT in VASP 6.6.1, with the potentials In_d, Ga_d_GW, Zn, O and H, at 450 eV, in a periodic amorphous cell of about 72 metal atoms, made self-consistent at the one k-point (¼, ¼, ¼). Each run begins with a rough one in PBEsol, which in a charged cell gives a BRMIX warning, as it starts from neutral atoms. Every run is a single point at a structure that r²SCAN relaxed in our DFT code, in a cell that a learned potential had quenched. A defect's structure is a minimum from a search about one site. It needn't be the lowest there, nor its charge the stable one. The cell has one defect for about 100 O, and a uniform background cancels any charge. Its O are matched to the perfect film's by the least movement, which also names any vacant site, and a distance from the defect is from the nearest of that site and its H. r²SCAN and LAK are meta-GGAs, and HSE06 is a screened hybrid. A shift is a core electron's binding energy, as XPS sees it, less its element's mean in the perfect cell. An initial-state shift has no hole, and is that of the depth of r²SCAN's 1s level, for the metals too. A shift with the hole comes from the cost in total energy of taking an electron from one atom's O 1s, In 3d, Ga 2p or Zn 2p shell and out of the cell, while the valence electrons relax, without spin, and the atoms and the other core electrons are held. That cost less the 1s level's depth is set against its mean over eight O, or two atoms of that metal, drawn at random from the perfect cell, and the difference is added to the initial-state shift. A defect's cell is aligned with the perfect one on the levels of the half of the atoms that lie furthest from the defect. The atoms described are any hydroxyl's O, the nearest metal to any H on metal and, where electrons are trapped, the nearby metal or pair of metals whose spheres gain most s electrons in r²SCAN. Beside an H, those must also match the metals that hold the electrons in our DFT code. If that leaves no O or no metal, the most changed one is added, which is that within 4 Å whose 1s level the defect moves most, up or down. In, Ga and Zn count as bonded to O within 2.65, 2.35 and 2.5 Å, and to H within 2.45, 2.2 and 2.25, and H to O within 1.3. An initial-state shift can have the wrong sign beside a defect: in our first 450 or so defects, r²SCAN's hole added 0.4 to 1.0 eV at a hydroxyl, and took 0.3 to 1.0 eV from a metal with trapped electrons, 0.2 ± 0.1 from a hydride's metal and 0.1 ± 0.2 from an O beside a vacancy. Beside a charged defect that was alone, with no free carriers, the shifts would be roughly 0.2 eV higher for each positive charge and lower for each negative one, which can be 100% of them, and that isn't added. The few drawn atoms leave the zero of the shifts with a hole unsure by about 0.04 eV, or 8% of a shift of 0.5 eV. In five defects' cells, a cutoff of 600 eV or four k-points moved r²SCAN's shifts by at most 0.01 eV, or 2% of their mean size. Between gases, such shifts were within about 5% of those of PySCF with all electrons, though each metal had only two or three gases. No larger cell was tried, and no second code has repeated a film. Against hydroxyls' measured O 1s shifts in eight crystalline hydroxides and oxyhydroxides, r²SCAN's were 14% (0.16 eV) off on average, mostly too small, which passes our bar of 25%. LAK's and HSE06's were 12% off. In amorphous InGaZnO₄, ZnGa₂O₄ and ZnAl₂O₄, seven separations of O 1s from a metal's line, less the same in that metal's own oxide, were 92% (0.23 eV) off in r²SCAN, which misses that bar, though the sources themselves scatter by 0.1 to 0.3 eV. The shifts of metal–metal bonds in GaSe and InSe had the right sign and were 33% too small, but are too few for a test. No shift at a vacancy or a hydride was checked. Sites with no such form, which can be most of them, give no value. Two sites that lead to one form count once, and a quantity is over those that have it in all its methods. The methods share their atoms, so they can agree on a difference that is only the sample's scatter."], "members": [{"member": "In:Ga:Zn = 1:0:0, cooled at 30 K/ps", "note": "Over 21 values, with a standard error of about 0.07. In 4, the form leaves a lasting rearrangement of the film. In 1, the form lies over another that a wider search found at its site.", "r²SCAN": 0.06, "LAK": 0.07, "HSE06": 0.07}, {"member": "In:Ga:Zn = 5:0:1, cooled at 30 K/ps", "note": "Over 21 values, with a standard error of about 0.07. In 3, the form leaves a lasting rearrangement of the film. In 1, the form lies over another that a wider search found at its site.", "r²SCAN": 0.18, "LAK": 0.19, "HSE06": 0.19}, {"member": "In:Ga:Zn = 2:0:1, cooled at 30 K/ps", "note": "Over 24 values, with a standard error of about 0.07. In 7, the form leaves a lasting rearrangement of the film. In 3, the form relaxes to another structure in HSE06. In 2, the form lies over another that a wider search found at its site.", "r²SCAN": 0.17, "LAK": 0.18, "HSE06": 0.18}, {"member": "In:Ga:Zn = 1:0:1, cooled at 10 K/ps", "note": "Over 21 values, with a standard error of about 0.05. In 5, the form leaves a lasting rearrangement of the film. In 1, the form lies over another that a wider search found at its site. In 1, the form relaxes to another structure in HSE06.", "r²SCAN": 0.07, "LAK": 0.07, "HSE06": 0.08}, {"member": "In:Ga:Zn = 1:0:2, cooled at 10 K/ps", "note": "Over 21 values, with a standard error of about 0.06. In 4, the form leaves a lasting rearrangement of the film.", "r²SCAN": 0.06, "LAK": 0.06, "HSE06": 0.07}, {"member": "In:Ga:Zn = 1:0:3, cooled at 30 K/ps", "note": "Over 21 values, with a standard error of about 0.07. In 3, the form leaves a lasting rearrangement of the film. In 1, the form relaxes to another structure in HSE06. In 1, the form lies over another that a wider search found at its site.", "HSE06": 0.22}, {"member": "In:Ga:Zn = 1:0:5, cooled at 30 K/ps", "note": "Over 19 values, with a standard error of about 0.09. In 2, the form leaves a lasting rearrangement of the film. In 2, the form lies over another that a wider search found at its site.", "r²SCAN": 0.08, "LAK": 0.09, "HSE06": 0.1}]}, {"quantity": "the mean over a film of the O 1s shift of the most changed O within 4 Å at charge −1 (with two electrons trapped on metals), with the hole, in eV", "methods_and_checks": ["Plane-wave PAW DFT in VASP 6.6.1, with the potentials In_d, Ga_d_GW, Zn, O and H, at 450 eV, in a periodic amorphous cell of about 72 metal atoms, made self-consistent at the one k-point (¼, ¼, ¼). Each run begins with a rough one in PBEsol, which in a charged cell gives a BRMIX warning, as it starts from neutral atoms. Every run is a single point at a structure that r²SCAN relaxed in our DFT code, in a cell that a learned potential had quenched. A defect's structure is a minimum from a search about one site. It needn't be the lowest there, nor its charge the stable one. The cell has one defect for about 100 O, and a uniform background cancels any charge. Its O are matched to the perfect film's by the least movement, which also names any vacant site, and a distance from the defect is from the nearest of that site and its H. r²SCAN and LAK are meta-GGAs, and HSE06 is a screened hybrid. A shift is a core electron's binding energy, as XPS sees it, less its element's mean in the perfect cell. An initial-state shift has no hole, and is that of the depth of r²SCAN's 1s level, for the metals too. A shift with the hole comes from the cost in total energy of taking an electron from one atom's O 1s, In 3d, Ga 2p or Zn 2p shell and out of the cell, while the valence electrons relax, without spin, and the atoms and the other core electrons are held. That cost less the 1s level's depth is set against its mean over eight O, or two atoms of that metal, drawn at random from the perfect cell, and the difference is added to the initial-state shift. A defect's cell is aligned with the perfect one on the levels of the half of the atoms that lie furthest from the defect. The atoms described are any hydroxyl's O, the nearest metal to any H on metal and, where electrons are trapped, the nearby metal or pair of metals whose spheres gain most s electrons in r²SCAN. Beside an H, those must also match the metals that hold the electrons in our DFT code. If that leaves no O or no metal, the most changed one is added, which is that within 4 Å whose 1s level the defect moves most, up or down. In, Ga and Zn count as bonded to O within 2.65, 2.35 and 2.5 Å, and to H within 2.45, 2.2 and 2.25, and H to O within 1.3. An initial-state shift can have the wrong sign beside a defect: in our first 450 or so defects, r²SCAN's hole added 0.4 to 1.0 eV at a hydroxyl, and took 0.3 to 1.0 eV from a metal with trapped electrons, 0.2 ± 0.1 from a hydride's metal and 0.1 ± 0.2 from an O beside a vacancy. Beside a charged defect that was alone, with no free carriers, the shifts would be roughly 0.2 eV higher for each positive charge and lower for each negative one, which can be 100% of them, and that isn't added. The few drawn atoms leave the zero of the shifts with a hole unsure by about 0.04 eV, or 8% of a shift of 0.5 eV. In five defects' cells, a cutoff of 600 eV or four k-points moved r²SCAN's shifts by at most 0.01 eV, or 2% of their mean size. Between gases, such shifts were within about 5% of those of PySCF with all electrons, though each metal had only two or three gases. No larger cell was tried, and no second code has repeated a film. Against hydroxyls' measured O 1s shifts in eight crystalline hydroxides and oxyhydroxides, r²SCAN's were 14% (0.16 eV) off on average, mostly too small, which passes our bar of 25%. LAK's and HSE06's were 12% off. In amorphous InGaZnO₄, ZnGa₂O₄ and ZnAl₂O₄, seven separations of O 1s from a metal's line, less the same in that metal's own oxide, were 92% (0.23 eV) off in r²SCAN, which misses that bar, though the sources themselves scatter by 0.1 to 0.3 eV. The shifts of metal–metal bonds in GaSe and InSe had the right sign and were 33% too small, but are too few for a test. No shift at a vacancy or a hydride was checked. Sites with no such form, which can be most of them, give no value. Two sites that lead to one form count once, and a quantity is over those that have it in all its methods. The methods share their atoms, so they can agree on a difference that is only the sample's scatter."], "members": [{"member": "In:Ga:Zn = 1:0:0, cooled at 30 K/ps", "note": "Over 9 values, with a standard error of about 0.15. In 8, the form is shallow in r²SCAN, and may ionise in a larger cell. In 9, the form is of a sort that in HSE06 is almost never as stable as charge +1, except in Ga-rich films with no In. In 1, the form relaxes to another structure in HSE06. In 3, the form lies over another that a wider search found at its site. In 2, the form leaves a lasting rearrangement of the film.", "r²SCAN": -0.37, "LAK": -0.4, "HSE06": -0.4}, {"member": "In:Ga:Zn = 5:0:1, cooled at 30 K/ps", "note": "Over 13 values, with a standard error of about 0.09. In 10, the form is shallow in r²SCAN, and may ionise in a larger cell. In 3, the form lies over another that a wider search found at its site. In 13, the form is of a sort that in HSE06 is almost never as stable as charge +1, except in Ga-rich films with no In. In 4, the form relaxes to another structure in HSE06.", "r²SCAN": -0.34, "LAK": -0.35, "HSE06": -0.36}, {"member": "In:Ga:Zn = 2:0:1, cooled at 30 K/ps", "note": "Over 22 values, with a standard error of about 0.09. In 20, the form is shallow in r²SCAN, and may ionise in a larger cell. In 7, the form leaves a lasting rearrangement of the film. In 22, the form is of a sort that in HSE06 is almost never as stable as charge +1, except in Ga-rich films with no In. In 6, the form relaxes to another structure in HSE06. In 12, the form lies over another that a wider search found at its site.", "r²SCAN": -0.32, "LAK": -0.33, "HSE06": -0.34}, {"member": "In:Ga:Zn = 1:0:1, cooled at 10 K/ps", "note": "Over 18 values, with a standard error of about 0.10. In 17, the form is shallow in r²SCAN, and may ionise in a larger cell. In 18, the form is of a sort that in HSE06 is almost never as stable as charge +1, except in Ga-rich films with no In. In 2, the form relaxes to another structure in HSE06. In 8, the form lies over another that a wider search found at its site.", "r²SCAN": -0.34, "LAK": -0.37, "HSE06": -0.37}, {"member": "In:Ga:Zn = 1:0:2, cooled at 10 K/ps", "note": "Over 24 values, with a standard error of about 0.09. In 22, the form is shallow in r²SCAN, and may ionise in a larger cell. In 24, the form is of a sort that in HSE06 is almost never as stable as charge +1, except in Ga-rich films with no In. In 9, the form lies over another that a wider search found at its site. In 4, the form leaves a lasting rearrangement of the film."}, {"member": "In:Ga:Zn = 1:0:3, cooled at 30 K/ps", "note": "Over 27 values, with a standard error of about 0.11. In 26, the form is shallow in r²SCAN, and may ionise in a larger cell. In 16, the form lies over another that a wider search found at its site. In 27, the form is of a sort that in HSE06 is almost never as stable as charge +1, except in Ga-rich films with no In. In 1, the form relaxes to another structure in HSE06. In 3, the form leaves a lasting rearrangement of the film.", "r²SCAN": -0.52, "LAK": -0.54, "HSE06": -0.56}, {"member": "In:Ga:Zn = 1:0:5, cooled at 30 K/ps", "note": "Over 19 values, with a standard error of about 0.07. In 16, the form is shallow in r²SCAN, and may ionise in a larger cell. In 19, the form is of a sort that in HSE06 is almost never as stable as charge +1, except in Ga-rich films with no In. In 7, the form lies over another that a wider search found at its site. In 2, the form leaves a lasting rearrangement of the film."}]}, {"quantity": "the mean over a film of the change from the perfect film in the mean initial-state shift of the O within 4 Å of the defect at charge +1, in eV", "methods_and_checks": ["Plane-wave PAW DFT in VASP 6.6.1, with the potentials In_d, Ga_d_GW, Zn, O and H, at 450 eV, in a periodic amorphous cell of about 72 metal atoms, made self-consistent at the one k-point (¼, ¼, ¼). Each run begins with a rough one in PBEsol, which in a charged cell gives a BRMIX warning, as it starts from neutral atoms. Every run is a single point at a structure that r²SCAN relaxed in our DFT code, in a cell that a learned potential had quenched. A defect's structure is a minimum from a search about one site. It needn't be the lowest there, nor its charge the stable one. The cell has one defect for about 100 O, and a uniform background cancels any charge. Its O are matched to the perfect film's by the least movement, which also names any vacant site, and a distance from the defect is from the nearest of that site and its H. r²SCAN and LAK are meta-GGAs, and HSE06 is a screened hybrid. A shift is a core electron's binding energy, as XPS sees it, less its element's mean in the perfect cell. An initial-state shift has no hole, and is that of the depth of r²SCAN's 1s level, for the metals too. A shift with the hole comes from the cost in total energy of taking an electron from one atom's O 1s, In 3d, Ga 2p or Zn 2p shell and out of the cell, while the valence electrons relax, without spin, and the atoms and the other core electrons are held. That cost less the 1s level's depth is set against its mean over eight O, or two atoms of that metal, drawn at random from the perfect cell, and the difference is added to the initial-state shift. A defect's cell is aligned with the perfect one on the levels of the half of the atoms that lie furthest from the defect. The atoms described are any hydroxyl's O, the nearest metal to any H on metal and, where electrons are trapped, the nearby metal or pair of metals whose spheres gain most s electrons in r²SCAN. Beside an H, those must also match the metals that hold the electrons in our DFT code. If that leaves no O or no metal, the most changed one is added, which is that within 4 Å whose 1s level the defect moves most, up or down. In, Ga and Zn count as bonded to O within 2.65, 2.35 and 2.5 Å, and to H within 2.45, 2.2 and 2.25, and H to O within 1.3. An initial-state shift can have the wrong sign beside a defect: in our first 450 or so defects, r²SCAN's hole added 0.4 to 1.0 eV at a hydroxyl, and took 0.3 to 1.0 eV from a metal with trapped electrons, 0.2 ± 0.1 from a hydride's metal and 0.1 ± 0.2 from an O beside a vacancy. Beside a charged defect that was alone, with no free carriers, the shifts would be roughly 0.2 eV higher for each positive charge and lower for each negative one, which can be 100% of them, and that isn't added. The few drawn atoms leave the zero of the shifts with a hole unsure by about 0.04 eV, or 8% of a shift of 0.5 eV. In five defects' cells, a cutoff of 600 eV or four k-points moved r²SCAN's shifts by at most 0.01 eV, or 2% of their mean size. Between gases, such shifts were within about 5% of those of PySCF with all electrons, though each metal had only two or three gases. No larger cell was tried, and no second code has repeated a film. Against hydroxyls' measured O 1s shifts in eight crystalline hydroxides and oxyhydroxides, r²SCAN's were 14% (0.16 eV) off on average, mostly too small, which passes our bar of 25%. LAK's and HSE06's were 12% off. In amorphous InGaZnO₄, ZnGa₂O₄ and ZnAl₂O₄, seven separations of O 1s from a metal's line, less the same in that metal's own oxide, were 92% (0.23 eV) off in r²SCAN, which misses that bar, though the sources themselves scatter by 0.1 to 0.3 eV. The shifts of metal–metal bonds in GaSe and InSe had the right sign and were 33% too small, but are too few for a test. No shift at a vacancy or a hydride was checked. Sites with no such form, which can be most of them, give no value. Two sites that lead to one form count once, and a quantity is over those that have it in all its methods. The methods share their atoms, so they can agree on a difference that is only the sample's scatter."], "members": [{"member": "In:Ga:Zn = 1:0:0, cooled at 30 K/ps", "note": "Over 21 values, with a standard error of about 0.02. In 4, the form leaves a lasting rearrangement of the film. In 1, the form lies over another that a wider search found at its site.", "r²SCAN": 0.09}, {"member": "In:Ga:Zn = 5:0:1, cooled at 30 K/ps", "note": "Over 21 values, with a standard error of about 0.02. In 3, the form leaves a lasting rearrangement of the film. In 1, the form lies over another that a wider search found at its site.", "r²SCAN": 0.1}, {"member": "In:Ga:Zn = 2:0:1, cooled at 30 K/ps", "note": "Over 24 values, with a standard error of about 0.02. In 7, the form leaves a lasting rearrangement of the film. In 3, the form relaxes to another structure in HSE06. In 2, the form lies over another that a wider search found at its site.", "r²SCAN": 0.07}, {"member": "In:Ga:Zn = 1:0:1, cooled at 10 K/ps", "note": "Over 21 values, with a standard error of about 0.02. In 5, the form leaves a lasting rearrangement of the film. In 1, the form lies over another that a wider search found at its site. In 1, the form relaxes to another structure in HSE06.", "r²SCAN": 0.09}, {"member": "In:Ga:Zn = 1:0:2, cooled at 10 K/ps", "note": "Over 21 values, with a standard error of about 0.02. In 4, the form leaves a lasting rearrangement of the film.", "r²SCAN": 0.05}, {"member": "In:Ga:Zn = 1:0:3, cooled at 30 K/ps", "note": "Over 21 values, with a standard error of about 0.01. In 3, the form leaves a lasting rearrangement of the film. In 1, the form relaxes to another structure in HSE06. In 1, the form lies over another that a wider search found at its site.", "r²SCAN": 0.11}, {"member": "In:Ga:Zn = 1:0:5, cooled at 30 K/ps", "note": "Over 19 values, with a standard error of about 0.03. In 2, the form leaves a lasting rearrangement of the film. In 2, the form lies over another that a wider search found at its site.", "r²SCAN": 0.09}]}, {"quantity": "the mean over a film of the change from the perfect film in the mean initial-state shift of the O within 4 Å of the defect at charge −1 (with two electrons trapped on metals), in eV", "methods_and_checks": ["Plane-wave PAW DFT in VASP 6.6.1, with the potentials In_d, Ga_d_GW, Zn, O and H, at 450 eV, in a periodic amorphous cell of about 72 metal atoms, made self-consistent at the one k-point (¼, ¼, ¼). Each run begins with a rough one in PBEsol, which in a charged cell gives a BRMIX warning, as it starts from neutral atoms. Every run is a single point at a structure that r²SCAN relaxed in our DFT code, in a cell that a learned potential had quenched. A defect's structure is a minimum from a search about one site. It needn't be the lowest there, nor its charge the stable one. The cell has one defect for about 100 O, and a uniform background cancels any charge. Its O are matched to the perfect film's by the least movement, which also names any vacant site, and a distance from the defect is from the nearest of that site and its H. r²SCAN and LAK are meta-GGAs, and HSE06 is a screened hybrid. A shift is a core electron's binding energy, as XPS sees it, less its element's mean in the perfect cell. An initial-state shift has no hole, and is that of the depth of r²SCAN's 1s level, for the metals too. A shift with the hole comes from the cost in total energy of taking an electron from one atom's O 1s, In 3d, Ga 2p or Zn 2p shell and out of the cell, while the valence electrons relax, without spin, and the atoms and the other core electrons are held. That cost less the 1s level's depth is set against its mean over eight O, or two atoms of that metal, drawn at random from the perfect cell, and the difference is added to the initial-state shift. A defect's cell is aligned with the perfect one on the levels of the half of the atoms that lie furthest from the defect. The atoms described are any hydroxyl's O, the nearest metal to any H on metal and, where electrons are trapped, the nearby metal or pair of metals whose spheres gain most s electrons in r²SCAN. Beside an H, those must also match the metals that hold the electrons in our DFT code. If that leaves no O or no metal, the most changed one is added, which is that within 4 Å whose 1s level the defect moves most, up or down. In, Ga and Zn count as bonded to O within 2.65, 2.35 and 2.5 Å, and to H within 2.45, 2.2 and 2.25, and H to O within 1.3. An initial-state shift can have the wrong sign beside a defect: in our first 450 or so defects, r²SCAN's hole added 0.4 to 1.0 eV at a hydroxyl, and took 0.3 to 1.0 eV from a metal with trapped electrons, 0.2 ± 0.1 from a hydride's metal and 0.1 ± 0.2 from an O beside a vacancy. Beside a charged defect that was alone, with no free carriers, the shifts would be roughly 0.2 eV higher for each positive charge and lower for each negative one, which can be 100% of them, and that isn't added. The few drawn atoms leave the zero of the shifts with a hole unsure by about 0.04 eV, or 8% of a shift of 0.5 eV. In five defects' cells, a cutoff of 600 eV or four k-points moved r²SCAN's shifts by at most 0.01 eV, or 2% of their mean size. Between gases, such shifts were within about 5% of those of PySCF with all electrons, though each metal had only two or three gases. No larger cell was tried, and no second code has repeated a film. Against hydroxyls' measured O 1s shifts in eight crystalline hydroxides and oxyhydroxides, r²SCAN's were 14% (0.16 eV) off on average, mostly too small, which passes our bar of 25%. LAK's and HSE06's were 12% off. In amorphous InGaZnO₄, ZnGa₂O₄ and ZnAl₂O₄, seven separations of O 1s from a metal's line, less the same in that metal's own oxide, were 92% (0.23 eV) off in r²SCAN, which misses that bar, though the sources themselves scatter by 0.1 to 0.3 eV. The shifts of metal–metal bonds in GaSe and InSe had the right sign and were 33% too small, but are too few for a test. No shift at a vacancy or a hydride was checked. Sites with no such form, which can be most of them, give no value. Two sites that lead to one form count once, and a quantity is over those that have it in all its methods. The methods share their atoms, so they can agree on a difference that is only the sample's scatter."], "members": [{"member": "In:Ga:Zn = 1:0:0, cooled at 30 K/ps", "note": "Over 9 values, with a standard error of about 0.02. In 8, the form is shallow in r²SCAN, and may ionise in a larger cell. In 9, the form is of a sort that in HSE06 is almost never as stable as charge +1, except in Ga-rich films with no In. In 1, the form relaxes to another structure in HSE06. In 3, the form lies over another that a wider search found at its site. In 2, the form leaves a lasting rearrangement of the film.", "r²SCAN": -0.03}, {"member": "In:Ga:Zn = 5:0:1, cooled at 30 K/ps", "note": "Over 13 values, with a standard error of about 0.02. In 10, the form is shallow in r²SCAN, and may ionise in a larger cell. In 3, the form lies over another that a wider search found at its site. In 13, the form is of a sort that in HSE06 is almost never as stable as charge +1, except in Ga-rich films with no In. In 4, the form relaxes to another structure in HSE06.", "r²SCAN": -0.06}, {"member": "In:Ga:Zn = 2:0:1, cooled at 30 K/ps", "note": "Over 22 values, with a standard error of about 0.01. In 20, the form is shallow in r²SCAN, and may ionise in a larger cell. In 7, the form leaves a lasting rearrangement of the film. In 22, the form is of a sort that in HSE06 is almost never as stable as charge +1, except in Ga-rich films with no In. In 6, the form relaxes to another structure in HSE06. In 12, the form lies over another that a wider search found at its site.", "r²SCAN": -0.01}, {"member": "In:Ga:Zn = 1:0:1, cooled at 10 K/ps", "note": "Over 18 values, with a standard error of about 0.02. In 17, the form is shallow in r²SCAN, and may ionise in a larger cell. In 18, the form is of a sort that in HSE06 is almost never as stable as charge +1, except in Ga-rich films with no In. In 2, the form relaxes to another structure in HSE06. In 8, the form lies over another that a wider search found at its site.", "r²SCAN": -0.04}, {"member": "In:Ga:Zn = 1:0:2, cooled at 10 K/ps", "note": "Over 24 values, with a standard error of about 0.02. In 22, the form is shallow in r²SCAN, and may ionise in a larger cell. In 24, the form is of a sort that in HSE06 is almost never as stable as charge +1, except in Ga-rich films with no In. In 9, the form lies over another that a wider search found at its site. In 4, the form leaves a lasting rearrangement of the film.", "r²SCAN": -0.03}, {"member": "In:Ga:Zn = 1:0:3, cooled at 30 K/ps", "note": "Over 27 values, with a standard error of about 0.01. In 26, the form is shallow in r²SCAN, and may ionise in a larger cell. In 16, the form lies over another that a wider search found at its site. In 27, the form is of a sort that in HSE06 is almost never as stable as charge +1, except in Ga-rich films with no In. In 1, the form relaxes to another structure in HSE06. In 3, the form leaves a lasting rearrangement of the film.", "r²SCAN": -0.08}, {"member": "In:Ga:Zn = 1:0:5, cooled at 30 K/ps", "note": "Over 19 values, with a standard error of about 0.02. In 16, the form is shallow in r²SCAN, and may ionise in a larger cell. In 19, the form is of a sort that in HSE06 is almost never as stable as charge +1, except in Ga-rich films with no In. In 7, the form lies over another that a wider search found at its site. In 2, the form leaves a lasting rearrangement of the film.", "r²SCAN": -0.06}]}, {"quantity": "the mean over a film of the change from the perfect film in the number of the cell's O with an initial-state shift of over +0.8 eV at charge +1", "methods_and_checks": ["Plane-wave PAW DFT in VASP 6.6.1, with the potentials In_d, Ga_d_GW, Zn, O and H, at 450 eV, in a periodic amorphous cell of about 72 metal atoms, made self-consistent at the one k-point (¼, ¼, ¼). Each run begins with a rough one in PBEsol, which in a charged cell gives a BRMIX warning, as it starts from neutral atoms. Every run is a single point at a structure that r²SCAN relaxed in our DFT code, in a cell that a learned potential had quenched. A defect's structure is a minimum from a search about one site. It needn't be the lowest there, nor its charge the stable one. The cell has one defect for about 100 O, and a uniform background cancels any charge. Its O are matched to the perfect film's by the least movement, which also names any vacant site, and a distance from the defect is from the nearest of that site and its H. r²SCAN and LAK are meta-GGAs, and HSE06 is a screened hybrid. A shift is a core electron's binding energy, as XPS sees it, less its element's mean in the perfect cell. An initial-state shift has no hole, and is that of the depth of r²SCAN's 1s level, for the metals too. A shift with the hole comes from the cost in total energy of taking an electron from one atom's O 1s, In 3d, Ga 2p or Zn 2p shell and out of the cell, while the valence electrons relax, without spin, and the atoms and the other core electrons are held. That cost less the 1s level's depth is set against its mean over eight O, or two atoms of that metal, drawn at random from the perfect cell, and the difference is added to the initial-state shift. A defect's cell is aligned with the perfect one on the levels of the half of the atoms that lie furthest from the defect. The atoms described are any hydroxyl's O, the nearest metal to any H on metal and, where electrons are trapped, the nearby metal or pair of metals whose spheres gain most s electrons in r²SCAN. Beside an H, those must also match the metals that hold the electrons in our DFT code. If that leaves no O or no metal, the most changed one is added, which is that within 4 Å whose 1s level the defect moves most, up or down. In, Ga and Zn count as bonded to O within 2.65, 2.35 and 2.5 Å, and to H within 2.45, 2.2 and 2.25, and H to O within 1.3. An initial-state shift can have the wrong sign beside a defect: in our first 450 or so defects, r²SCAN's hole added 0.4 to 1.0 eV at a hydroxyl, and took 0.3 to 1.0 eV from a metal with trapped electrons, 0.2 ± 0.1 from a hydride's metal and 0.1 ± 0.2 from an O beside a vacancy. Beside a charged defect that was alone, with no free carriers, the shifts would be roughly 0.2 eV higher for each positive charge and lower for each negative one, which can be 100% of them, and that isn't added. The few drawn atoms leave the zero of the shifts with a hole unsure by about 0.04 eV, or 8% of a shift of 0.5 eV. In five defects' cells, a cutoff of 600 eV or four k-points moved r²SCAN's shifts by at most 0.01 eV, or 2% of their mean size. Between gases, such shifts were within about 5% of those of PySCF with all electrons, though each metal had only two or three gases. No larger cell was tried, and no second code has repeated a film. Against hydroxyls' measured O 1s shifts in eight crystalline hydroxides and oxyhydroxides, r²SCAN's were 14% (0.16 eV) off on average, mostly too small, which passes our bar of 25%. LAK's and HSE06's were 12% off. In amorphous InGaZnO₄, ZnGa₂O₄ and ZnAl₂O₄, seven separations of O 1s from a metal's line, less the same in that metal's own oxide, were 92% (0.23 eV) off in r²SCAN, which misses that bar, though the sources themselves scatter by 0.1 to 0.3 eV. The shifts of metal–metal bonds in GaSe and InSe had the right sign and were 33% too small, but are too few for a test. No shift at a vacancy or a hydride was checked. Sites with no such form, which can be most of them, give no value. Two sites that lead to one form count once, and a quantity is over those that have it in all its methods. The methods share their atoms, so they can agree on a difference that is only the sample's scatter."], "members": [{"member": "In:Ga:Zn = 1:0:0, cooled at 30 K/ps", "note": "Over 21 values, with a standard error of about 0.16. In 4, the form leaves a lasting rearrangement of the film. In 1, the form lies over another that a wider search found at its site.", "r²SCAN": 0.48}, {"member": "In:Ga:Zn = 5:0:1, cooled at 30 K/ps", "note": "Over 21 values, with a standard error of about 0.10. In 3, the form leaves a lasting rearrangement of the film. In 1, the form lies over another that a wider search found at its site.", "r²SCAN": 0.1}, {"member": "In:Ga:Zn = 2:0:1, cooled at 30 K/ps", "note": "Over 24 values, with a standard error of about 0.12. In 7, the form leaves a lasting rearrangement of the film. In 3, the form relaxes to another structure in HSE06. In 2, the form lies over another that a wider search found at its site."}, {"member": "In:Ga:Zn = 1:0:1, cooled at 10 K/ps", "note": "Over 21 values, with a standard error of about 0.08. In 5, the form leaves a lasting rearrangement of the film. In 1, the form lies over another that a wider search found at its site. In 1, the form relaxes to another structure in HSE06.", "r²SCAN": 0.05}, {"member": "In:Ga:Zn = 1:0:2, cooled at 10 K/ps", "note": "Over 21 values, with a standard error of about 0.05. In 4, the form leaves a lasting rearrangement of the film.", "r²SCAN": 0.05}, {"member": "In:Ga:Zn = 1:0:3, cooled at 30 K/ps", "note": "Over 21 values, with a standard error of about 0.05. In 3, the form leaves a lasting rearrangement of the film. In 1, the form relaxes to another structure in HSE06. In 1, the form lies over another that a wider search found at its site.", "r²SCAN": -0.05}, {"member": "In:Ga:Zn = 1:0:5, cooled at 30 K/ps", "note": "Over 19 values, with a standard error of about 0.11. In 2, the form leaves a lasting rearrangement of the film. In 2, the form lies over another that a wider search found at its site.", "r²SCAN": 0.32}]}, {"quantity": "the mean over a film of the change from the perfect film in the number of the cell's O with an initial-state shift of over +0.8 eV at charge −1 (with two electrons trapped on metals)", "methods_and_checks": ["Plane-wave PAW DFT in VASP 6.6.1, with the potentials In_d, Ga_d_GW, Zn, O and H, at 450 eV, in a periodic amorphous cell of about 72 metal atoms, made self-consistent at the one k-point (¼, ¼, ¼). Each run begins with a rough one in PBEsol, which in a charged cell gives a BRMIX warning, as it starts from neutral atoms. Every run is a single point at a structure that r²SCAN relaxed in our DFT code, in a cell that a learned potential had quenched. A defect's structure is a minimum from a search about one site. It needn't be the lowest there, nor its charge the stable one. The cell has one defect for about 100 O, and a uniform background cancels any charge. Its O are matched to the perfect film's by the least movement, which also names any vacant site, and a distance from the defect is from the nearest of that site and its H. r²SCAN and LAK are meta-GGAs, and HSE06 is a screened hybrid. A shift is a core electron's binding energy, as XPS sees it, less its element's mean in the perfect cell. An initial-state shift has no hole, and is that of the depth of r²SCAN's 1s level, for the metals too. A shift with the hole comes from the cost in total energy of taking an electron from one atom's O 1s, In 3d, Ga 2p or Zn 2p shell and out of the cell, while the valence electrons relax, without spin, and the atoms and the other core electrons are held. That cost less the 1s level's depth is set against its mean over eight O, or two atoms of that metal, drawn at random from the perfect cell, and the difference is added to the initial-state shift. A defect's cell is aligned with the perfect one on the levels of the half of the atoms that lie furthest from the defect. The atoms described are any hydroxyl's O, the nearest metal to any H on metal and, where electrons are trapped, the nearby metal or pair of metals whose spheres gain most s electrons in r²SCAN. Beside an H, those must also match the metals that hold the electrons in our DFT code. If that leaves no O or no metal, the most changed one is added, which is that within 4 Å whose 1s level the defect moves most, up or down. In, Ga and Zn count as bonded to O within 2.65, 2.35 and 2.5 Å, and to H within 2.45, 2.2 and 2.25, and H to O within 1.3. An initial-state shift can have the wrong sign beside a defect: in our first 450 or so defects, r²SCAN's hole added 0.4 to 1.0 eV at a hydroxyl, and took 0.3 to 1.0 eV from a metal with trapped electrons, 0.2 ± 0.1 from a hydride's metal and 0.1 ± 0.2 from an O beside a vacancy. Beside a charged defect that was alone, with no free carriers, the shifts would be roughly 0.2 eV higher for each positive charge and lower for each negative one, which can be 100% of them, and that isn't added. The few drawn atoms leave the zero of the shifts with a hole unsure by about 0.04 eV, or 8% of a shift of 0.5 eV. In five defects' cells, a cutoff of 600 eV or four k-points moved r²SCAN's shifts by at most 0.01 eV, or 2% of their mean size. Between gases, such shifts were within about 5% of those of PySCF with all electrons, though each metal had only two or three gases. No larger cell was tried, and no second code has repeated a film. Against hydroxyls' measured O 1s shifts in eight crystalline hydroxides and oxyhydroxides, r²SCAN's were 14% (0.16 eV) off on average, mostly too small, which passes our bar of 25%. LAK's and HSE06's were 12% off. In amorphous InGaZnO₄, ZnGa₂O₄ and ZnAl₂O₄, seven separations of O 1s from a metal's line, less the same in that metal's own oxide, were 92% (0.23 eV) off in r²SCAN, which misses that bar, though the sources themselves scatter by 0.1 to 0.3 eV. The shifts of metal–metal bonds in GaSe and InSe had the right sign and were 33% too small, but are too few for a test. No shift at a vacancy or a hydride was checked. Sites with no such form, which can be most of them, give no value. Two sites that lead to one form count once, and a quantity is over those that have it in all its methods. The methods share their atoms, so they can agree on a difference that is only the sample's scatter."], "members": [{"member": "In:Ga:Zn = 1:0:0, cooled at 30 K/ps", "note": "Over 9 values, with a standard error of about 0.22. In 8, the form is shallow in r²SCAN, and may ionise in a larger cell. In 9, the form is of a sort that in HSE06 is almost never as stable as charge +1, except in Ga-rich films with no In. In 1, the form relaxes to another structure in HSE06. In 3, the form lies over another that a wider search found at its site. In 2, the form leaves a lasting rearrangement of the film.", "r²SCAN": -0.22}, {"member": "In:Ga:Zn = 5:0:1, cooled at 30 K/ps", "note": "Over 13 values, with a standard error of about 0.08. In 10, the form is shallow in r²SCAN, and may ionise in a larger cell. In 3, the form lies over another that a wider search found at its site. In 13, the form is of a sort that in HSE06 is almost never as stable as charge +1, except in Ga-rich films with no In. In 4, the form relaxes to another structure in HSE06.", "r²SCAN": 0.08}, {"member": "In:Ga:Zn = 2:0:1, cooled at 30 K/ps", "note": "Over 22 values, with a standard error of about 0.14. In 20, the form is shallow in r²SCAN, and may ionise in a larger cell. In 7, the form leaves a lasting rearrangement of the film. In 22, the form is of a sort that in HSE06 is almost never as stable as charge +1, except in Ga-rich films with no In. In 6, the form relaxes to another structure in HSE06. In 12, the form lies over another that a wider search found at its site.", "r²SCAN": 0.09}, {"member": "In:Ga:Zn = 1:0:1, cooled at 10 K/ps", "note": "Over 18 values, with a standard error of about 0.08. In 17, the form is shallow in r²SCAN, and may ionise in a larger cell. In 18, the form is of a sort that in HSE06 is almost never as stable as charge +1, except in Ga-rich films with no In. In 2, the form relaxes to another structure in HSE06. In 8, the form lies over another that a wider search found at its site.", "r²SCAN": 0.0}, {"member": "In:Ga:Zn = 1:0:2, cooled at 10 K/ps", "note": "Over 24 values, with a standard error of about 0.06. In 22, the form is shallow in r²SCAN, and may ionise in a larger cell. In 24, the form is of a sort that in HSE06 is almost never as stable as charge +1, except in Ga-rich films with no In. In 9, the form lies over another that a wider search found at its site. In 4, the form leaves a lasting rearrangement of the film.", "r²SCAN": 0.08}, {"member": "In:Ga:Zn = 1:0:3, cooled at 30 K/ps", "note": "Over 27 values, with a standard error of about 0.05. In 26, the form is shallow in r²SCAN, and may ionise in a larger cell. In 16, the form lies over another that a wider search found at its site. In 27, the form is of a sort that in HSE06 is almost never as stable as charge +1, except in Ga-rich films with no In. In 1, the form relaxes to another structure in HSE06. In 3, the form leaves a lasting rearrangement of the film.", "r²SCAN": -0.07}, {"member": "In:Ga:Zn = 1:0:5, cooled at 30 K/ps", "note": "Over 19 values, with a standard error of about 0.09. In 16, the form is shallow in r²SCAN, and may ionise in a larger cell. In 19, the form is of a sort that in HSE06 is almost never as stable as charge +1, except in Ga-rich films with no In. In 7, the form lies over another that a wider search found at its site. In 2, the form leaves a lasting rearrangement of the film.", "r²SCAN": 0.05}]}, {"quantity": "the mean over a film of the Zn 2p shift of the nearest metal to an H on metal at charge +1, with the hole, in eV", "methods_and_checks": ["Plane-wave PAW DFT in VASP 6.6.1, with the potentials In_d, Ga_d_GW, Zn, O and H, at 450 eV, in a periodic amorphous cell of about 72 metal atoms, made self-consistent at the one k-point (¼, ¼, ¼). Each run begins with a rough one in PBEsol, which in a charged cell gives a BRMIX warning, as it starts from neutral atoms. Every run is a single point at a structure that r²SCAN relaxed in our DFT code, in a cell that a learned potential had quenched. A defect's structure is a minimum from a search about one site. It needn't be the lowest there, nor its charge the stable one. The cell has one defect for about 100 O, and a uniform background cancels any charge. Its O are matched to the perfect film's by the least movement, which also names any vacant site, and a distance from the defect is from the nearest of that site and its H. r²SCAN and LAK are meta-GGAs, and HSE06 is a screened hybrid. A shift is a core electron's binding energy, as XPS sees it, less its element's mean in the perfect cell. An initial-state shift has no hole, and is that of the depth of r²SCAN's 1s level, for the metals too. A shift with the hole comes from the cost in total energy of taking an electron from one atom's O 1s, In 3d, Ga 2p or Zn 2p shell and out of the cell, while the valence electrons relax, without spin, and the atoms and the other core electrons are held. That cost less the 1s level's depth is set against its mean over eight O, or two atoms of that metal, drawn at random from the perfect cell, and the difference is added to the initial-state shift. A defect's cell is aligned with the perfect one on the levels of the half of the atoms that lie furthest from the defect. The atoms described are any hydroxyl's O, the nearest metal to any H on metal and, where electrons are trapped, the nearby metal or pair of metals whose spheres gain most s electrons in r²SCAN. Beside an H, those must also match the metals that hold the electrons in our DFT code. If that leaves no O or no metal, the most changed one is added, which is that within 4 Å whose 1s level the defect moves most, up or down. In, Ga and Zn count as bonded to O within 2.65, 2.35 and 2.5 Å, and to H within 2.45, 2.2 and 2.25, and H to O within 1.3. An initial-state shift can have the wrong sign beside a defect: in our first 450 or so defects, r²SCAN's hole added 0.4 to 1.0 eV at a hydroxyl, and took 0.3 to 1.0 eV from a metal with trapped electrons, 0.2 ± 0.1 from a hydride's metal and 0.1 ± 0.2 from an O beside a vacancy. Beside a charged defect that was alone, with no free carriers, the shifts would be roughly 0.2 eV higher for each positive charge and lower for each negative one, which can be 100% of them, and that isn't added. The few drawn atoms leave the zero of the shifts with a hole unsure by about 0.04 eV, or 8% of a shift of 0.5 eV. In five defects' cells, a cutoff of 600 eV or four k-points moved r²SCAN's shifts by at most 0.01 eV, or 2% of their mean size. Between gases, such shifts were within about 5% of those of PySCF with all electrons, though each metal had only two or three gases. No larger cell was tried, and no second code has repeated a film. Against hydroxyls' measured O 1s shifts in eight crystalline hydroxides and oxyhydroxides, r²SCAN's were 14% (0.16 eV) off on average, mostly too small, which passes our bar of 25%. LAK's and HSE06's were 12% off. In amorphous InGaZnO₄, ZnGa₂O₄ and ZnAl₂O₄, seven separations of O 1s from a metal's line, less the same in that metal's own oxide, were 92% (0.23 eV) off in r²SCAN, which misses that bar, though the sources themselves scatter by 0.1 to 0.3 eV. The shifts of metal–metal bonds in GaSe and InSe had the right sign and were 33% too small, but are too few for a test. No shift at a vacancy or a hydride was checked. Sites with no such form, which can be most of them, give no value. Two sites that lead to one form count once, and a quantity is over those that have it in all its methods. The methods share their atoms, so they can agree on a difference that is only the sample's scatter."], "members": [{"member": "In:Ga:Zn = 5:0:1, cooled at 30 K/ps", "note": "Over 7 values, with a standard error of about 0.03. In 2, the form leaves a lasting rearrangement of the film.", "r²SCAN": 0.44, "LAK": 0.44, "HSE06": 0.43}, {"member": "In:Ga:Zn = 2:0:1, cooled at 30 K/ps", "note": "Over 7 values, with a standard error of about 0.10. In 1, the form leaves a lasting rearrangement of the film. In 1, the form lies over another that a wider search found at its site.", "r²SCAN": 0.35, "LAK": 0.35, "HSE06": 0.37}, {"member": "In:Ga:Zn = 1:0:1, cooled at 10 K/ps", "note": "Over 14 values, with a standard error of about 0.06. In 3, the form leaves a lasting rearrangement of the film. In 1, the form relaxes to another structure in HSE06.", "r²SCAN": 0.36, "LAK": 0.33, "HSE06": 0.36}, {"member": "In:Ga:Zn = 1:0:2, cooled at 10 K/ps", "note": "Over 18 values, with a standard error of about 0.05. In 4, the form leaves a lasting rearrangement of the film.", "r²SCAN": 0.36, "LAK": 0.33, "HSE06": 0.36}, {"member": "In:Ga:Zn = 1:0:3, cooled at 30 K/ps", "note": "Over 20 values, with a standard error of about 0.05. In 3, the form leaves a lasting rearrangement of the film. In 1, the form relaxes to another structure in HSE06. In 1, the form lies over another that a wider search found at its site.", "r²SCAN": 0.38, "LAK": 0.35}, {"member": "In:Ga:Zn = 1:0:5, cooled at 30 K/ps", "note": "Over 18 values, with a standard error of about 0.04. In 2, the form leaves a lasting rearrangement of the film. In 2, the form lies over another that a wider search found at its site.", "r²SCAN": 0.3, "LAK": 0.28, "HSE06": 0.31}]}, {"quantity": "the mean over a film of the Zn 2p shift of a metal with a share of the trapped electrons at charge −1 (with two electrons trapped on metals), with the hole, in eV", "methods_and_checks": ["Plane-wave PAW DFT in VASP 6.6.1, with the potentials In_d, Ga_d_GW, Zn, O and H, at 450 eV, in a periodic amorphous cell of about 72 metal atoms, made self-consistent at the one k-point (¼, ¼, ¼). Each run begins with a rough one in PBEsol, which in a charged cell gives a BRMIX warning, as it starts from neutral atoms. Every run is a single point at a structure that r²SCAN relaxed in our DFT code, in a cell that a learned potential had quenched. A defect's structure is a minimum from a search about one site. It needn't be the lowest there, nor its charge the stable one. The cell has one defect for about 100 O, and a uniform background cancels any charge. Its O are matched to the perfect film's by the least movement, which also names any vacant site, and a distance from the defect is from the nearest of that site and its H. r²SCAN and LAK are meta-GGAs, and HSE06 is a screened hybrid. A shift is a core electron's binding energy, as XPS sees it, less its element's mean in the perfect cell. An initial-state shift has no hole, and is that of the depth of r²SCAN's 1s level, for the metals too. A shift with the hole comes from the cost in total energy of taking an electron from one atom's O 1s, In 3d, Ga 2p or Zn 2p shell and out of the cell, while the valence electrons relax, without spin, and the atoms and the other core electrons are held. That cost less the 1s level's depth is set against its mean over eight O, or two atoms of that metal, drawn at random from the perfect cell, and the difference is added to the initial-state shift. A defect's cell is aligned with the perfect one on the levels of the half of the atoms that lie furthest from the defect. The atoms described are any hydroxyl's O, the nearest metal to any H on metal and, where electrons are trapped, the nearby metal or pair of metals whose spheres gain most s electrons in r²SCAN. Beside an H, those must also match the metals that hold the electrons in our DFT code. If that leaves no O or no metal, the most changed one is added, which is that within 4 Å whose 1s level the defect moves most, up or down. In, Ga and Zn count as bonded to O within 2.65, 2.35 and 2.5 Å, and to H within 2.45, 2.2 and 2.25, and H to O within 1.3. An initial-state shift can have the wrong sign beside a defect: in our first 450 or so defects, r²SCAN's hole added 0.4 to 1.0 eV at a hydroxyl, and took 0.3 to 1.0 eV from a metal with trapped electrons, 0.2 ± 0.1 from a hydride's metal and 0.1 ± 0.2 from an O beside a vacancy. Beside a charged defect that was alone, with no free carriers, the shifts would be roughly 0.2 eV higher for each positive charge and lower for each negative one, which can be 100% of them, and that isn't added. The few drawn atoms leave the zero of the shifts with a hole unsure by about 0.04 eV, or 8% of a shift of 0.5 eV. In five defects' cells, a cutoff of 600 eV or four k-points moved r²SCAN's shifts by at most 0.01 eV, or 2% of their mean size. Between gases, such shifts were within about 5% of those of PySCF with all electrons, though each metal had only two or three gases. No larger cell was tried, and no second code has repeated a film. Against hydroxyls' measured O 1s shifts in eight crystalline hydroxides and oxyhydroxides, r²SCAN's were 14% (0.16 eV) off on average, mostly too small, which passes our bar of 25%. LAK's and HSE06's were 12% off. In amorphous InGaZnO₄, ZnGa₂O₄ and ZnAl₂O₄, seven separations of O 1s from a metal's line, less the same in that metal's own oxide, were 92% (0.23 eV) off in r²SCAN, which misses that bar, though the sources themselves scatter by 0.1 to 0.3 eV. The shifts of metal–metal bonds in GaSe and InSe had the right sign and were 33% too small, but are too few for a test. No shift at a vacancy or a hydride was checked. Sites with no such form, which can be most of them, give no value. Two sites that lead to one form count once, and a quantity is over those that have it in all its methods. The methods share their atoms, so they can agree on a difference that is only the sample's scatter."], "members": [{"member": "In:Ga:Zn = 2:0:1, cooled at 30 K/ps", "note": "Over 5 values, with a standard error of about 0.12. In 5, the form is shallow in r²SCAN, and may ionise in a larger cell. In 5, the form is of a sort that in HSE06 is almost never as stable as charge +1, except in Ga-rich films with no In. In 1, the form relaxes to another structure in HSE06. In 4, the form lies over another that a wider search found at its site. In 1, the form leaves a lasting rearrangement of the film.", "r²SCAN": -0.08, "LAK": -0.15, "HSE06": -0.18}, {"member": "In:Ga:Zn = 1:0:1, cooled at 10 K/ps", "note": "Over 7 values, with a standard error of about 0.13. In 6, the form is shallow in r²SCAN, and may ionise in a larger cell. In 7, the form is of a sort that in HSE06 is almost never as stable as charge +1, except in Ga-rich films with no In. In 3, the form lies over another that a wider search found at its site.", "r²SCAN": 0.1, "LAK": 0.02, "HSE06": 0.04}, {"member": "In:Ga:Zn = 1:0:2, cooled at 10 K/ps", "note": "Over 19 values, with a standard error of about 0.07. In 17, the form is shallow in r²SCAN, and may ionise in a larger cell. In 19, the form is of a sort that in HSE06 is almost never as stable as charge +1, except in Ga-rich films with no In. In 2, the form leaves a lasting rearrangement of the film. In 8, the form lies over another that a wider search found at its site.", "r²SCAN": 0.01, "LAK": -0.05, "HSE06": -0.07}, {"member": "In:Ga:Zn = 1:0:3, cooled at 30 K/ps", "note": "Over 25 values, with a standard error of about 0.05. In 23, the form is shallow in r²SCAN, and may ionise in a larger cell. In 25, the form is of a sort that in HSE06 is almost never as stable as charge +1, except in Ga-rich films with no In. In 12, the form lies over another that a wider search found at its site. In 1, the form relaxes to another structure in HSE06. In 2, the form leaves a lasting rearrangement of the film.", "r²SCAN": 0.13, "LAK": 0.07, "HSE06": 0.08}, {"member": "In:Ga:Zn = 1:0:5, cooled at 30 K/ps", "note": "Over 22 values, with a standard error of about 0.08. In 17, the form is shallow in r²SCAN, and may ionise in a larger cell. In 22, the form is of a sort that in HSE06 is almost never as stable as charge +1, except in Ga-rich films with no In. In 10, the form lies over another that a wider search found at its site. In 1, the form leaves a lasting rearrangement of the film.", "r²SCAN": 0.15, "LAK": 0.1, "HSE06": 0.1}], "agreement": {"margin": 0.18, "all methods": {"on_each_member's_sign": {"agree": 0, "disagree": 0, "too_close_to_tell": 5}, "on_each_pair's_order": {"agree": 2, "disagree": 0, "too_close_to_tell": 8}}, "LAK against r²SCAN": {"on_each_member's_sign": {"agree": 0, "disagree": 0, "too_close_to_tell": 5}, "on_each_pair's_order": {"agree": 2, "disagree": 0, "too_close_to_tell": 8}, "mean_difference": -0.064, "mean_absolute_difference_as_percent_of_the_mean_size": null, "mean_absolute_difference_in_changes_between_members_as_percent_of_their_mean_size": null}, "HSE06 against r²SCAN": {"on_each_member's_sign": {"agree": 0, "disagree": 0, "too_close_to_tell": 5}, "on_each_pair's_order": {"agree": 2, "disagree": 0, "too_close_to_tell": 8}, "mean_difference": -0.068, "mean_absolute_difference_as_percent_of_the_mean_size": null, "mean_absolute_difference_in_changes_between_members_as_percent_of_their_mean_size": null}}}, {"quantity": "the mean over a film of the Zn 2p shift of the nearest metal to an H on metal at charge −1 (with two electrons trapped on metals), with the hole, in eV", "methods_and_checks": ["Plane-wave PAW DFT in VASP 6.6.1, with the potentials In_d, Ga_d_GW, Zn, O and H, at 450 eV, in a periodic amorphous cell of about 72 metal atoms, made self-consistent at the one k-point (¼, ¼, ¼). Each run begins with a rough one in PBEsol, which in a charged cell gives a BRMIX warning, as it starts from neutral atoms. Every run is a single point at a structure that r²SCAN relaxed in our DFT code, in a cell that a learned potential had quenched. A defect's structure is a minimum from a search about one site. It needn't be the lowest there, nor its charge the stable one. The cell has one defect for about 100 O, and a uniform background cancels any charge. Its O are matched to the perfect film's by the least movement, which also names any vacant site, and a distance from the defect is from the nearest of that site and its H. r²SCAN and LAK are meta-GGAs, and HSE06 is a screened hybrid. A shift is a core electron's binding energy, as XPS sees it, less its element's mean in the perfect cell. An initial-state shift has no hole, and is that of the depth of r²SCAN's 1s level, for the metals too. A shift with the hole comes from the cost in total energy of taking an electron from one atom's O 1s, In 3d, Ga 2p or Zn 2p shell and out of the cell, while the valence electrons relax, without spin, and the atoms and the other core electrons are held. That cost less the 1s level's depth is set against its mean over eight O, or two atoms of that metal, drawn at random from the perfect cell, and the difference is added to the initial-state shift. A defect's cell is aligned with the perfect one on the levels of the half of the atoms that lie furthest from the defect. The atoms described are any hydroxyl's O, the nearest metal to any H on metal and, where electrons are trapped, the nearby metal or pair of metals whose spheres gain most s electrons in r²SCAN. Beside an H, those must also match the metals that hold the electrons in our DFT code. If that leaves no O or no metal, the most changed one is added, which is that within 4 Å whose 1s level the defect moves most, up or down. In, Ga and Zn count as bonded to O within 2.65, 2.35 and 2.5 Å, and to H within 2.45, 2.2 and 2.25, and H to O within 1.3. An initial-state shift can have the wrong sign beside a defect: in our first 450 or so defects, r²SCAN's hole added 0.4 to 1.0 eV at a hydroxyl, and took 0.3 to 1.0 eV from a metal with trapped electrons, 0.2 ± 0.1 from a hydride's metal and 0.1 ± 0.2 from an O beside a vacancy. Beside a charged defect that was alone, with no free carriers, the shifts would be roughly 0.2 eV higher for each positive charge and lower for each negative one, which can be 100% of them, and that isn't added. The few drawn atoms leave the zero of the shifts with a hole unsure by about 0.04 eV, or 8% of a shift of 0.5 eV. In five defects' cells, a cutoff of 600 eV or four k-points moved r²SCAN's shifts by at most 0.01 eV, or 2% of their mean size. Between gases, such shifts were within about 5% of those of PySCF with all electrons, though each metal had only two or three gases. No larger cell was tried, and no second code has repeated a film. Against hydroxyls' measured O 1s shifts in eight crystalline hydroxides and oxyhydroxides, r²SCAN's were 14% (0.16 eV) off on average, mostly too small, which passes our bar of 25%. LAK's and HSE06's were 12% off. In amorphous InGaZnO₄, ZnGa₂O₄ and ZnAl₂O₄, seven separations of O 1s from a metal's line, less the same in that metal's own oxide, were 92% (0.23 eV) off in r²SCAN, which misses that bar, though the sources themselves scatter by 0.1 to 0.3 eV. The shifts of metal–metal bonds in GaSe and InSe had the right sign and were 33% too small, but are too few for a test. No shift at a vacancy or a hydride was checked. Sites with no such form, which can be most of them, give no value. Two sites that lead to one form count once, and a quantity is over those that have it in all its methods. The methods share their atoms, so they can agree on a difference that is only the sample's scatter."], "members": [{"member": "In:Ga:Zn = 2:0:1, cooled at 30 K/ps", "note": "Over 8 values, with a standard error of about 0.04. In 6, the form is shallow in r²SCAN, and may ionise in a larger cell. In 8, the form is of a sort that in HSE06 is almost never as stable as charge +1, except in Ga-rich films with no In. In 3, the form relaxes to another structure in HSE06. In 5, the form lies over another that a wider search found at its site. In 3, the form leaves a lasting rearrangement of the film.", "r²SCAN": 0.23, "HSE06": 0.22}, {"member": "In:Ga:Zn = 1:0:1, cooled at 10 K/ps", "note": "Over 12 values, with a standard error of about 0.08. In 11, the form is shallow in r²SCAN, and may ionise in a larger cell. In 5, the form lies over another that a wider search found at its site. In 12, the form is of a sort that in HSE06 is almost never as stable as charge +1, except in Ga-rich films with no In. In 1, the form relaxes to another structure in HSE06.", "r²SCAN": 0.17, "LAK": 0.14, "HSE06": 0.13}, {"member": "In:Ga:Zn = 1:0:2, cooled at 10 K/ps", "note": "Over 23 values, with a standard error of about 0.04. In 21, the form is shallow in r²SCAN, and may ionise in a larger cell. In 23, the form is of a sort that in HSE06 is almost never as stable as charge +1, except in Ga-rich films with no In. In 8, the form lies over another that a wider search found at its site. In 4, the form leaves a lasting rearrangement of the film.", "r²SCAN": 0.13, "LAK": 0.09, "HSE06": 0.1}, {"member": "In:Ga:Zn = 1:0:3, cooled at 30 K/ps", "note": "Over 23 values, with a standard error of about 0.05. In 22, the form is shallow in r²SCAN, and may ionise in a larger cell. In 23, the form is of a sort that in HSE06 is almost never as stable as charge +1, except in Ga-rich films with no In. In 13, the form lies over another that a wider search found at its site. In 1, the form relaxes to another structure in HSE06. In 2, the form leaves a lasting rearrangement of the film.", "r²SCAN": 0.07, "LAK": 0.03, "HSE06": 0.04}, {"member": "In:Ga:Zn = 1:0:5, cooled at 30 K/ps", "note": "Over 16 values, with a standard error of about 0.07. In 14, the form is shallow in r²SCAN, and may ionise in a larger cell. In 16, the form is of a sort that in HSE06 is almost never as stable as charge +1, except in Ga-rich films with no In. In 5, the form lies over another that a wider search found at its site. In 2, the form leaves a lasting rearrangement of the film.", "r²SCAN": 0.19, "LAK": 0.17, "HSE06": 0.18}]}]}